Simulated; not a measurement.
{"formula": "BiAlO3", "space_group": "P4mm", "property": "spontaneous polarisation and its reversal", "method": {"name": "r²SCAN, by the Berry phase along a path from a relaxed non-polar structure, at 0 K", "program": "The DFT code, with our own scripts for that structure, the path, the branch and the barrier", "known_error": "In our tests on 22 ferroelectric phases, the polarisation at 0 K was typically 28% from the one measured at finite temperature and usually too high, by half or more in all five with barriers under 5 meV per atom. At worst it was 6.6 times the measured one in SrBi₂Ta₂O₉ and 3.5 times in Sn₂P₂S₆, or 1.9 and 2.3 times other published values, which we took up only after seeing those misses. No measurement tests the barrier or the field."}, "notes": ["The polarisation is the change from the reference, a non-polar structure halfway to the reversed crystal, on the one branch that the Berry phase follows over 6 points of a path from there to the crystal, which are interpolated and not relaxed. It is the charge that this route carries, and one that moves other atoms, or turns whole molecules, can give another size or the opposite sign.", "The reference was relaxed with its symmetry held, and is given with its own axes, origin and order of sites.", "The shifts of the crystal's sites run from the reference to the crystal, and are measured from the mean of the O atoms.", "The reference is the top of the path. Another route could be easier.", "The ideal field comes from the path's steepest slope of the energy against the polarisation, with the whole crystal turning over at once. Real crystals switch at far lower fields, by moving the walls between domains, if they don't break down first.", "References were sought only in the crystal's primitive cell. An antipolar order that needs a larger cell wasn't tried, and could lie far lower, even below the crystal.", "Where a cation has a lone pair, as Pb, Bi and Sn can, r²SCAN can greatly overstate the polar distortion, as it did in PbTiO₃ and Sn₂P₂S₆.", "The values leave out spin–orbit coupling.", "The remaining notes are on the crystal's structure and ground state.", "With spin–orbit coupling a gap in r²SCAN is usually too narrow, so it needn't be nearer the real one than the gap without."], "caution": "Some of these results are doubtful; see the notes after them.", "values": {"spontaneous_polarisation_μC_per_cm2": 139, "switching_barrier_upper_bound_meV_per_atom": 73.0, "polar_well_depth_upper_bound_meV_per_atom": 73.0, "ideal_switching_field_upper_bound_MV_per_cm": 15.8, "its_components_along_the_axes_μC_per_cm2": {"c": 139}, "quanta_between_branches_μC_per_cm2": {"c": 122}, "shifts_along_the_polarisation_Å": {"Bi": 0.78, "Al": 0.51, "O1": 0.03, "O2": -0.01}, "reference_band_gap_eV": 2.1, "reference_energy_above_the_crystal_meV_per_atom": 73.0, "reference_structure": {"space_group": "Pm-3m", "cell": {"a": 3.757}, "sites": [["Bi", "1a", 0, 0, 0], ["Al", "1b", 0.5, 0.5, 0.5], ["O", "3c", 0, 0.5, 0.5]]}}, "structure": {"cell": {"a": 3.624, "c": 4.497}, "sites": [["Bi", "1a", 0, 0, 0], ["Al", "1b", 0.5, 0.5, 0.4384], ["O", "1b", 0.5, 0.5, 0.8315], ["O", "2c", 0.5, 0, 0.3231]], "relaxed_in": "r²SCAN", "starting_structure": "a calculated one from the Open Quantum Materials Database"}, "ground_state": {"method": "r²SCAN", "program": "dft", "energy_above_hull_meV_per_atom": 54, "magnetic_order": "none"}, "notes_on_the_results": {"notes": ["The path has a gap at every point that was calculated.", "The search went on to far references, which take a large shear, or a shift of over 1.2 Å for some atom or 0.56 Å as a root mean square, but any that DFT was given couldn't be relaxed, or changed too far as it relaxed.", "The remaining notes are on the crystal's structure and ground state.", "Another structure of this formula, one built by analogy with a form of BiGaO₃, in space group Pcca, lies 8 meV per atom below the crystal.", "Without spin–orbit coupling, a wide gap in r²SCAN of an oxide of Bi is typically within about 10% of the measured edge of absorption."]}, "run_times": {"this_property": ["r²SCAN relaxation, 6 runs (5 atoms): from 6 s (150 k-points, 7 steps) to 15 s (150 k-points, 18 steps) on 4 vCPUs (Intel Xeon), summing to 56 s.", "r²SCAN single point with band energies, 2 runs (5 atoms, 256 k-points): 5 s (bands at 32 k-points) and 6 s (bands at 74 k-points) on 4 vCPUs (Intel Xeon).", "r²SCAN single point with Berry-phase polarisation, 6 runs (5 atoms, 9×9×9 k-mesh): 5 to 8 s each on 4 vCPUs (Intel Xeon), summing to 42 s.", "Together these used 7.3 vCPU-minutes."]}}